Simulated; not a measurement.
{"material": "amorphous Si₉₅Al₅ oxynitride with 52% N", "nominal_atomic_percent": {"Al": 1.95, "N": 31.75, "O": 29.3, "Si": 37.0}, "how_its_cells_were_made": "The learned potential PET-MAD-S 1.6 cooled 6 melts of about 100 atoms (starting temperature 3600 to 4400 K) at 80 to 96 K/ps, with its pressure corrected to DFT's, to 45% of their starting temperature, and then to 300 K in a few ps. VASP, in r²SCAN+rVV10 without spin, then relaxed each glass's atoms and volume at 0 K. Springs kept the hot anions from pairing. So fast a quench leaves more disorder than a real glass has, and the composition may really crystallise or unmix.", "cell": "Number 1 of 6. One cell's values scatter about the glass's.", "atoms_in_the_cell": {"Al": 2, "N": 32, "O": 29, "Si": 37}, "structure": {"method": "A learned potential's quench, last relaxed in r²SCAN+rVV10 by our DFT code.", "cubic_cell_side_angstrom": 10.528, "positions_angstrom": {"Al": [[9.24, 7.65, 3.3], [0.22, 1.91, 8.14]], "N": [[4.6, 2.89, 9.95], [1.26, 8.44, 6.4], [2.82, 7.71, 4.66], [2.32, 7.3, 9.81], [6.4, 4.92, 5.62], [5.0, 8.36, 2.63], [0.09, 6.71, 3.93], [1.1, 0.49, 7.23], [0.18, 6.27, 8.5], [5.68, 0.42, 0.75], [4.24, 9.31, 6.77], [5.23, 8.02, 9.22], [10.48, 9.12, 8.99], [6.8, 0.17, 7.25], [9.21, 4.08, 4.62], [10.01, 7.46, 0.27], [0.75, 5.32, 0.66], [6.7, 8.0, 6.6], [0.13, 1.67, 4.99], [6.4, 4.85, 8.44], [2.8, 3.89, 1.4], [4.34, 6.5, 7.49], [0.9, 5.51, 5.89], [8.98, 0.52, 0.62], [2.78, 9.49, 2.57], [0.96, 9.78, 0.69], [8.79, 5.1, 7.13], [8.65, 1.44, 3.31], [2.34, 1.36, 2.68], [7.98, 7.14, 8.95], [1.24, 4.3, 3.26], [7.21, 9.86, 2.31]], "O": [[0.56, 1.4, 9.74], [8.68, 5.41, 1.83], [7.58, 7.25, 3.36], [9.22, 9.23, 6.75], [2.5, 2.48, 5.71], [8.42, 2.96, 1.16], [6.51, 4.27, 0.47], [7.62, 10.03, 4.92], [0.29, 2.32, 1.7], [2.67, 6.67, 2.21], [4.83, 0.4, 3.53], [4.57, 0.61, 8.67], [3.11, 0.7, 0.24], [7.94, 2.57, 6.1], [4.81, 1.47, 6.12], [9.14, 1.25, 8.01], [2.56, 10.51, 5.08], [6.85, 3.87, 3.09], [2.35, 4.53, 9.25], [7.48, 9.3, 10.07], [4.33, 3.88, 7.0], [8.86, 4.92, 9.88], [4.3, 5.57, 10.28], [6.63, 7.13, 0.9], [4.5, 3.58, 4.38], [6.97, 2.37, 8.84], [9.62, 9.32, 3.32], [0.38, 3.55, 7.71], [5.36, 5.89, 3.12]], "Si": [[9.66, 5.74, 0.56], [6.12, 3.58, 9.57], [1.69, 2.88, 2.34], [8.01, 4.33, 5.86], [6.75, 7.86, 9.96], [5.27, 7.98, 7.38], [0.15, 5.01, 4.38], [6.23, 7.18, 2.5], [3.35, 7.93, 3.01], [4.05, 2.86, 5.8], [0.23, 9.55, 7.25], [1.88, 5.26, 1.96], [5.08, 0.27, 7.18], [5.74, 4.6, 4.04], [4.54, 1.14, 10.18], [4.0, 6.83, 9.26], [7.67, 1.59, 7.59], [10.34, 0.08, 10.21], [7.57, 4.18, 1.67], [9.31, 1.79, 1.76], [1.39, 5.79, 9.64], [3.5, 4.11, 10.39], [0.01, 5.05, 7.27], [3.22, 0.27, 3.57], [7.38, 10.41, 0.7], [9.6, 7.57, 9.12], [8.33, 10.28, 3.52], [1.46, 1.24, 5.77], [1.22, 7.11, 5.24], [7.98, 5.48, 8.58], [5.36, 5.14, 7.08], [7.59, 9.37, 6.41], [2.21, 0.09, 1.43], [9.25, 2.33, 4.66], [5.52, 10.02, 2.33], [2.84, 8.95, 5.88], [1.03, 8.33, 10.37]]}}, "density": {"method": "The volume that VASP's r²SCAN+rVV10 gave after the learned potential's quench.", "known_error": "It was 4% from the measured density (root mean square) in 45 oxide glasses and dense films.", "g_per_cm3": 2.85}, "thermal_conductivity": {"method": "Calculated by the harmonic theory of Allen and Feldman, in r²SCAN+rVV10 without spin, by our plane-wave PAW DFT code. That relaxed the cell's atoms again at its volume, to 0.003 eV/Å, and found its force constants by perturbation theory, at 500 eV and Γ. They were interpolated to 4×4×4 wavevectors, with the long-ranged forces of the Born charges. A mode's diffusivity sums its couplings to the others by the heat flux, and we gave that sum's delta function a Gaussian's standard deviation of 1.7 meV, which is four spacings of the lower half of the modes. The modes have Bose–Einstein statistics, and the structure is frozen at every temperature. Anharmonicity, the long free paths of sound waves, any electrons' heat and a film's interfaces are left out.", "known_error": "It usually reads low, and it failed its check on films. For about 55 bulk oxide glasses at room temperature, it gave a median 0.8 of the measured value, and 0.65 to 1.1 for eight in ten. About a quarter of those were measured as diffusivities, which we multiplied by our own heat capacities. For 19 oxide and nitride films the median was 0.8 too, but that range was 0.5 to 1.6, and it predicted the changes between one laboratory's films no better than assuming none. In–Zn and In–Ga–Zn oxides read 0.45 to 0.75, and no oxide of Hf or Zr could be checked. Other temperatures are nearly unchecked, and the cold values can be much lower still, as Si₃N₄'s was at 100 K.", "at_300_k_w_per_m_k": 1.2, "along_x_y_and_z_at_300_k_w_per_m_k": [1.25, 1.25, 1.12], "by_temperature_w_per_m_k": {"100 K": 0.471, "150 K": 0.737, "200 K": 0.939, "250 K": 1.09, "300 K": 1.2, "400 K": 1.36, "500 K": 1.46, "600 K": 1.52}}, "dielectric_response": {"method": "Perturbation theory in r²SCAN+rVV10 by our DFT code, on a shifted 2×2×2 mesh, with the ions' part from the harmonic modes at Γ. One soft mode can dominate that part in a cell.", "known_error": "These weren't themselves checked against measurements. In 356 oxide cells both constants were a median 2% above those of a method in VASP, whose static constant erred by about 25% against measured oxides. That one was 1.6 to 1.8 times too high for five of nine films with much La or Zr, and only 0.4 to 0.6 of the four highest measured constants, those of Nb₂O₅, SrTa₂O₆, LaLuO₃ and a bismuth borate.", "electronic_dielectric_constant": 3.27, "static_dielectric_constant": 6.83, "mean_born_charges_e": {"Al": 2.78, "N": -2.22, "O": -1.9, "Si": 3.26}}, "run_times": ["r²SCAN+rVV10 relaxation, perturbation theory with a field and Allen–Feldman sums in our DFT code (100 atoms): 425 s on 16 vCPUs (AMD EPYC)."]}